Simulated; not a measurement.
{"formula": "YbSbI6", "space_group": "C2", "property": "relaxed structure and formation energy", "method": {"name": "r²SCAN+rVV10", "program": "dft", "known_error": "On layered crystals in our tests, it missed measured formation enthalpies by 0.08 eV per atom and volumes by 1.9% on average. Its competing phases and elements may have used any of our builds. Put on one zero, their energies agreed within 0.13 meV per atom in nine of ten, but about one magnetic run in fifty ended in another state."}, "notes": ["The values with spin–orbit coupling rest on a further run, with no atom moved and the spins started along c. All the others leave it out.", "The hull is built from a list of measured and predicted phases of these elements, in the same method. Most of those were relaxed by a learned potential and then loosely by DFT, which in a few left the potential's cell as it was.", "A label such as I1 counts that element's sites, in the structure's order.", "Through its 6 I, Yb shares edges with 3 Sb. Through its 6 I, Sb shares edges with 3 Yb.", "The formation energy is relative to fcc Yb, rhombohedral Sb and solid I₂.", "Our list of phases has no other structure of this formula, so none was compared.", "r²SCAN binds trivalent Yb too weakly, by about 0.6 eV for each Yb atom beyond its usual error, and divalent YbCl₂ by 0.4, in our tests against measurement. It also puts Yb's filled 4f levels too high, which narrows the gap of a compound of divalent Yb or closes it.", "r²SCAN+rVV10 can give a metal moments that are too large, or that the real one lacks, and can choose the wrong order."], "caution": "Some of these results are doubtful; see the notes after them.", "structure": {"cell": {"a": 7.411, "b": 12.908, "c": 7.34, "beta": 110.04}, "sites": [["Yb", "2a", 0, 0, 0], ["Sb", "2a", 0, 0.3324, 0], ["I", "4c", 0.2453, 0.1671, 0.2557], ["I", "4c", 0.2469, 0.3347, 0.7501], ["I", "4c", 0.2459, 0.9958, 0.7467]], "relaxed_in": "r²SCAN+rVV10", "before_relaxation": {"source": "a guess, made by putting other elements into another crystal's structure, and relaxing or resizing it with learned potentials", "space_group": "C2", "cell": {"a": 7.699, "b": 13.322, "c": 7.782, "beta": 108.91}, "sites": [["Yb", "2a", 0, 0, 0], ["Sb", "2a", 0, 0.3333, 0], ["I", "4c", 0.2198, 0.1665, 0.2396], ["I", "4c", 0.244, 0.3446, 0.7628], ["I", "4c", 0.2444, 0.9883, 0.7624]]}}, "values": {"formation_energy_eV_per_atom": -0.885, "energy_above_hull_meV_per_atom": 1, "cohesive_energy_eV_per_atom": 2.6, "band_gap_eV": 0.0, "states_at_fermi_level_per_eV_per_atom": 0.88, "unenhanced_sommerfeld_coefficient_mJ_per_K2_per_mol_of_atoms": 2.06, "density_g_per_cm3": 5.32, "volume_Å3_per_atom": 41.23, "magnetic_order": "antiferromagnetic", "kind_of_order_is_decided_in_this_method": false, "net_moment_μB_per_formula_unit": 0.0, "formation_energy_with_spin_orbit_eV_per_atom": -0.879, "band_gap_with_spin_orbit_eV": 0.0, "states_at_fermi_level_with_spin_orbit_per_eV_per_atom": 1.05, "dimensions_of_bonding": 2, "is_polar": true, "nearest_neighbours_Å": {"Sb–I": 3.0, "Yb–I": 3.01}, "neighbours": {"Yb": "6 I (2 at 3.01 and 4 at 3.02 Å) [YbI₆ octahedron]", "Sb": "6 I (2 at 3.00 and 4 at 3.01 Å) [SbI₆ octahedron]", "I1": "1 Sb at 3.01 Å and 1 Yb at 3.02 Å", "I2": "1 Sb at 3.00 Å and 1 Yb at 3.01 Å", "I3": "1 Sb at 3.01 Å and 1 Yb at 3.02 Å"}, "lowest_mixture_of_other_formulas": [{"formula": "SbI3", "space_group": "R-3", "share_of_atoms": 0.5, "formation_energy_eV_per_atom": -0.367, "structure_is_from": "the Materials Project"}, {"formula": "Yb2I5", "space_group": "P2_1/m", "share_of_atoms": 0.438, "formation_energy_eV_per_atom": -1.605, "structure_is_by_analogy": true}, {"formula": "I2", "share_of_atoms": 0.062}], "energy_above_that_mixture_meV_per_atom": 1}, "notes_on_the_results": {"notes": ["DFT reaches this structure both by itself and after a learned potential has taken the relaxation's first steps. No distortion of lower symmetry was looked for, except any that an order of spins or orbitals brings, so the crystal may be unstable against one.", "The states at the Fermi level are averaged over about 0.1 eV. Its bands overlap so little that this average may be what gives it most of them, so they and the Sommerfeld coefficient are only rough.", "The strongest bonds, judged by their lengths, form layers, and the shortest contact between those is I–I at 4.17 Å.", "The magnetic order is undecided, since the lowest states are too close to rank with confidence.", "Any gap is under 0.05 eV, as the valence and conduction bands touch or nearly do.", "Spin–orbit coupling's change in the states at the Fermi level is so large that it may come from a sharp peak in the density of states, and is then unreliable.", "With an open 4f shell on Yb, the crystal may really have a gap: in our tests r²SCAN left none in NaYbS₂, to which HSE06 gave 2.2 eV."]}, "run_times": {"relaxation_and_ground_state": ["The learned potential PET-MAD, first guess at the structure, which DFT may not use (8 atoms): 14 s on 4 vCPUs (Intel Xeon).", "r²SCAN+rVV10 single point, 3 runs (8 atoms): from 29 s (100 k-points, light settings) to 1.8 min (3×3×3 k-mesh, spin-polarised) on 4 vCPUs (Intel Xeon), summing to 3.3 min.", "r²SCAN+rVV10 single point, 12 runs (spin-polarised, light settings): from 9 s (8 atoms, 96 k-points) to 64 s (16 atoms, 64 k-points) on 16 vCPUs, summing to 6.4 min.", "r²SCAN+rVV10 relaxation, 7 runs (spin-polarised): from 22 s (8 atoms, 60 k-points, 2 steps) to 4.1 min (32 atoms, 80 k-points, 2 steps) on 16 vCPUs (Intel Xeon), summing to 15 min.", "r²SCAN+rVV10 single point with band energies (16 atoms, 160 k-points, bands at 148 k-points, spin-polarised): 5.6 min on 16 vCPUs (Intel Xeon).", "r²SCAN+rVV10 single point with density of states (16 atoms, 32 k-points, 256-point k-mesh for the density of states, spin-polarised): 4.7 min on 16 vCPUs (Intel Xeon).", "r²SCAN+rVV10+SOC single point with density of states (16 atoms, 32 k-points, 256-point k-mesh for the density of states): 3.0 min on 16 vCPUs (Intel Xeon).", "Together these used 9.3 vCPU-hours."]}}